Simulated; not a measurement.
{"formula": "Sr2MgBiSb", "space_group": "Cmc2_1", "property": "point defect", "of": {"defect": "C on Sb's site"}, "method": {"name": "r²SCAN+rVV10 supercell at one k-point, searched from several starting structures in PBEsol, corrected for its size, and set against HSE06's band edges", "program": "VASP 6.6.1, with our DFT code for the band edges and the permittivity, and pydefect 0.10.1 for the correction", "known_error": "Twenty-four acceptors' levels were 0.26 eV from measured ones on average, and mostly too deep; formation energies were 0.5 eV off for Schottky and Frenkel pairs, nearly all in halides, and a like calculation of neutral oxygen vacancies was 0.8 eV off."}, "notes": ["Charges from +1 to −1 were calculated, in a supercell of 50 atoms whose images lie 12.2 Å apart. There, at one mean-value k-point, away from Γ, VASP relaxed ten defect structures with PBEsol, and then, with r²SCAN+rVV10, the best at each charge that the defect held. A relaxation stops, often at its first step in the second functional, once it is predicted to gain under 4 meV more in the first or 8 meV in the second, and that gain is counted. One that runs out of steps may have up to 50 meV left. The size correction (after Kumagai and Oba) uses a static permittivity of 14.9 to 15.8 by axis.", "Only the nearest neighbours are listed, so longer bonds may be left out.", "The remaining notes are on the crystal's structure and ground state.", "Without spin–orbit coupling, the gap in r²SCAN+rVV10 of a compound of Pb, Bi or Po can be far wider than the real one, as it is in PbTe and Bi₂Te₃.", "With spin–orbit coupling a gap in r²SCAN+rVV10 is usually too narrow, so it needn't be nearer the real one than the gap without."], "values": {"host_band_gap_eV": 1.18, "stable_charges": [0, -1], "transition_levels": [{"charges": "0/-1", "above_valence_band_eV": 0.49, "below_conduction_band_eV": 0.68}], "formation_energy_with_fermi_level_at_valence_band_top_eV": {"0": 3.2, "-1": 3.69}, "formation_energy_with_fermi_level_in_mid_gap_eV": 3.1, "growth_for_these_energies": {"favours_the_defect": "most", "chemical_potentials_from_elements_at_0_K_eV": {"C": 0.0, "Sb": -2.06}, "in_equilibrium_with": ["elemental C", "elemental Mg", "solid Sr₂MgSb₂ from OQMD", "solid Sr₅Bi₃ from the Materials Project"]}, "unpaired_electrons": {"0": 1, "-1": 0}, "capture_of_a_carrier": {"charge_before": 0, "captures": "electron", "zero_phonon_line_eV": 0.68, "relaxation_energy_eV": 0.31, "mean_phonon_energy_meV": 20, "huang_rhys_factor": 15.9, "classical_barrier_to_nonradiative_capture_eV": 0.11, "emission_peak_if_radiative_eV": 0.37, "emission_width_at_300_K_eV": 0.31}}, "structure": {"cell": {"a": 4.822, "b": 18.128, "c": 7.845}, "sites": [["Sr", "4a", 0, 0.0262, 0], ["Sr", "4a", 0, 0.1993, 0.3149], ["Mg", "4a", 0, 0.4051, 0.1557], ["Bi", "4a", 0, 0.173, 0.7501], ["Sb", "4a", 0, 0.4371, 0.7875]], "relaxed_in": "r²SCAN+rVV10", "starting_structure": "a calculated one from the Open Quantum Materials Database"}, "ground_state": {"method": "r²SCAN+rVV10", "program": "our DFT code", "energy_above_hull_meV_per_atom": 0, "magnetic_order": "none"}, "notes_on_the_results": {"notes": ["Aligned by the mean electrostatic potential, HSE06's valence-band top lies 0.15 eV below r²SCAN+rVV10's, and its conduction-band bottom 0.04 eV above r²SCAN+rVV10's, whose gap is 0.98 eV with the supercell's settings. These values leave out spin–orbit coupling, which narrows the ground state's gap by 0.34 eV. Unless it is said below, a deep level stays put while those edges move, so its depth changes by that edge's shift.", "At a charge of −1, it has 2 Mg at 2.16 to 2.21 Å and 4 Sr at 2.79 to 3.08 Å, where Sb had 2 Mg at 2.95 to 3.04 Å and 6 Sr at 3.35 to 3.46 Å (of which 2 Sr are now 4.13 to 4.20 Å away), and lies 0.7 Å off the site, and one Mg atom has moved 1.3 Å towards the defect's site. At a charge of 0, with one unpaired electron and 72% of the atoms' spin on one C, it has 2 Mg at 2.25 Å and 4 Sr at 2.79 to 3.33 Å, where Sb had 2 Mg at 2.95 to 3.04 Å and 6 Sr at 3.35 to 3.46 Å (of which 2 Sr are now 4.07 to 4.16 Å away), and lies 0.7 Å off the site, and one Mg atom has moved 0.8 Å towards the defect's site.", "At a charge of 0 the defect can capture an electron from the conduction-band bottom, which frees 0.68 eV. The atoms then move, by 6.7 amu^½ Å in mass-weighted distance, and give 0.31 eV to phonons, so the emission peaks at 0.37 eV. Of that relaxation, 0.07 eV is the correction for the cell's size, mostly for the ions' polarisation beyond it. The motion and its forces are only those within the cell. By the forces that set off that motion, the phonons' mean energy is 20 meV, and so the Huang–Rhys factor is 16. That makes the band 0.19 eV wide at half its height in the cold, and 0.31 eV at 300 K. The two states' parabolas cross 0.11 eV up, which is the classical barrier to capture without light. Any error in HSE06's gap passes into these energies. Stiff modes rule the phonons' mean energy, so the Huang–Rhys factor is a lower bound. In our tests in GaN, this method's emission peaks were 0.15 to 0.9 eV too low."]}, "run_times": {"this_property": ["Our DFT code, r²SCAN single point, 2 runs (10 atoms): 14 s (36 k-points) and 28 s (144 k-points) on 4 vCPUs (AMD EPYC).", "Our DFT code, r²SCAN single point with band energies, 2 runs (10 atoms, 36 k-points): 17 s (bands at 17 k-points) and 34 s (bands at 62 k-points) on 4 vCPUs (AMD EPYC).", "Our DFT code, HSE06 single point with band energies (10 atoms, 48 k-points, bands at 1 k-point): 2.0 min on 16 vCPUs (AMD EPYC).", "Our DFT code, r²SCAN single point with band energies (10 atoms, 48 k-points, bands at 4 k-points): 8 s on 4 vCPUs (AMD EPYC).", "Our DFT code, r²SCAN DFPT Γ-point phonons, permittivity and Born charges with their ground state (10 atoms, 80 k-points, 270-point k-mesh for the density and further k-points of its own for the field's response): 1.7 min on 16 vCPUs (AMD EPYC).", "pydefect, finite-size charge corrections, 19 runs: 2 to 3 s each on 4 vCPUs, summing to 42 s.", "Its runs, timed or not, include those on the perfect crystal, and any on an element, but not those behind its hull of competing phases."]}}